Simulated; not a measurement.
{"formula": "AgZn11Ga17", "space_group": "Cm", "property": "relaxed structure and formation energy", "method": {"name": "r²SCAN", "program": "dft", "known_error": "On alloys and other crystals with few anions or none in our tests, it missed measured formation enthalpies by 0.05 eV per atom and volumes by 1.5% on average. Its competing phases and elements may have used any of our builds. Put on one zero, their energies agreed within 0.13 meV per atom in nine of ten, but about one magnetic run in fifty ended in another state."}, "notes": ["The hull is built from a list of measured and predicted phases of these elements, in the same method. Most of those were relaxed by a learned potential and then loosely by DFT, which in a few left the potential's cell as it was.", "In our tests the cohesive energies of 22 transition metals missed by 0.4 eV per atom on average, and a compound carries its elements' errors in proportion.", "The states at the Fermi level are averaged over about 0.1 eV.", "A label such as Zn1 counts that element's sites, in the structure's order.", "The formation energy is relative to fcc Ag, hcp Zn and α-Ga.", "Our list of phases has no other structure of this formula, so none was compared."], "caution": "Some of these results are doubtful; see the notes after them.", "values": {"formation_energy_eV_per_atom": 0.098, "energy_above_hull_meV_per_atom": 104, "cohesive_energy_eV_per_atom": 2.22, "band_gap_eV": 0.0, "states_at_fermi_level_per_eV_per_atom": 0.3, "unenhanced_sommerfeld_coefficient_mJ_per_K2_per_mol_of_atoms": 0.71, "density_g_per_cm3": 6.87, "volume_Å3_per_atom": 16.78, "magnetic_order": "none", "dimensions_of_bonding": 3, "is_polar": true, "nearest_neighbours_Å": {"Ga–Ga": 2.56, "Zn–Ga": 2.56, "Ag–Ga": 2.61, "Zn–Zn": 2.64}, "neighbours": {"Ag": "8 Ga at 2.61 to 2.92 Å and 3 Zn (2 at 2.74 and 1 at 2.86 Å)", "Zn1": "8 Ga at 2.66 to 3.03 Å, 2 Zn at 2.72 Å and 1 Ag at 2.86 Å", "Zn2 and Zn6": "3 Zn at 2.64 to 2.76 Å and 7 Ga at 2.65 to 3.10 Å", "Zn3": "3 Zn (1 at 2.68, 1 at 2.70 and 1 at 2.72 Å) and 8 Ga at 2.68 to 3.00 Å", "Zn4": "8 Ga at 2.69 to 2.99 Å and 3 Zn (1 at 2.73, 1 at 2.76 and 1 at 2.97 Å)", "Zn5": "7 Ga at 2.56 to 3.16 Å, 2 Zn at 2.73 and 2.97 Å and 1 Ag at 2.74 Å", "Ga1": "1 Ag at 2.61 Å, 7 Ga (1 at 2.61, 4 at 3.00 and 2 at 3.06 Å) and 4 Zn (2 at 2.77 and 2 at 2.78 Å)", "Ga2": "4 Ga (1 at 2.58, 1 at 2.61 and 2 at 2.75 Å) and 7 Zn at 2.99 to 3.10 Å", "Ga3": "5 Zn (2 at 2.65, 1 at 2.66 and 2 at 2.75 Å) and 6 Ga (2 at 2.87, 2 at 3.05 and 2 at 3.16 Å)", "Ga4": "1 Ga at 2.56 Å and 6 Zn (2 at 2.66, 2 at 2.68 and 2 at 2.71 Å)", "Ga5": "4 Ga (1 at 2.56, 1 at 2.58 and 2 at 2.67 Å), 4 Zn (2 at 2.60 and 2 at 2.79 Å) and 1 Ag at 2.81 Å", "Ga6": "5 Zn at 2.56 to 2.84 Å and 7 Ga at 2.75 to 3.16 Å", "Ga7": "4 Zn at 2.67 to 2.93 Å, 1 Ag at 2.83 Å and 7 Ga at 2.87 to 3.10 Å", "Ga8 and Ga9": "5 Zn at 2.65 to 2.87 Å and 7 Ga at 2.75 to 3.16 Å", "Ga10": "4 Zn at 2.67 to 2.83 Å, 1 Ag at 2.77 Å and 6 Ga at 2.84 to 3.14 Å", "Ga11": "4 Ga at 2.67 to 2.91 Å, 5 Zn at 2.81 to 3.16 Å and 1 Ag at 2.92 Å"}, "lowest_mixture_of_other_formulas": [{"formula": "Ga", "share_of_atoms": 0.586}, {"formula": "AgZn5", "space_group": "P-62m", "share_of_atoms": 0.207, "formation_energy_eV_per_atom": -0.032, "structure_is_from": "OQMD"}, {"formula": "Zn", "share_of_atoms": 0.207}], "energy_above_that_mixture_meV_per_atom": 104}, "structure": {"cell": {"a": 9.995, "b": 13.836, "c": 8.741, "beta": 126.39}, "sites": [["Ag", "2a", 0.0023, 0, -0.0134], ["Zn", "2a", 0.1929, 0, 0.3924], ["Zn", "4b", 0.0151, 0.4028, 0.1931], ["Zn", "4b", 0.094, 0.097, 0.58], ["Zn", "4b", 0.1163, 0.316, 0.9925], ["Zn", "4b", 0.2084, 0.4014, 0.755], ["Zn", "4b", 0.3, 0.3086, 0.3788], ["Ga", "2a", 0.2249, 0, 0.9205], ["Ga", "2a", 0.4265, 0, 0.8235], ["Ga", "2a", 0.4836, 0, 0.4446], ["Ga", "2a", 0.8063, 0, 0.361], ["Ga", "2a", 0.7466, 0, 0.0321], ["Ga", "4b", 0.0969, 0.2829, 0.4797], ["Ga", "4b", 0.2489, 0.1443, 0.1913], ["Ga", "4b", 0.3003, 0.2109, 0.8908], ["Ga", "4b", 0.3795, 0.1558, 0.601], ["Ga", "4b", 0.4717, 0.3417, 0.7732], ["Ga", "4b", 0.4587, 0.3519, 0.1924]], "relaxed_in": "r²SCAN", "before_relaxation": {"source": "a calculated one from the Alexandria database", "space_group": "Cm", "cell": {"a": 10.041, "b": 14.186, "c": 8.677, "beta": 125.3}, "sites": [["Ag", "2a", 0, 0, 0], ["Zn", "2a", 0.1955, 0, 0.3924], ["Zn", "4b", 0.0176, 0.4038, 0.1856], ["Zn", "4b", 0.0908, 0.0952, 0.5688], ["Zn", "4b", 0.1119, 0.3083, 0.9952], ["Zn", "4b", 0.2059, 0.4043, 0.7997], ["Zn", "4b", 0.3022, 0.3096, 0.3735], ["Ga", "2a", 0.2215, 0, 0.908], ["Ga", "2a", 0.4816, 0, 0.863], ["Ga", "2a", 0.4992, 0, 0.464], ["Ga", "2a", 0.8035, 0, 0.5001], ["Ga", "2a", 0.8066, 0, 0.1744], ["Ga", "4b", 0.0969, 0.2916, 0.4929], ["Ga", "4b", 0.2528, 0.1381, 0.1894], ["Ga", "4b", 0.2873, 0.2078, 0.8809], ["Ga", "4b", 0.3732, 0.1552, 0.603], ["Ga", "4b", 0.4564, 0.3472, 0.7695], ["Ga", "4b", 0.4675, 0.3375, 0.1851]]}}, "notes_on_the_results": {"notes": ["DFT reaches this structure both by itself and after a learned potential has taken the relaxation's first steps. No distortion of lower symmetry was looked for, except any that an order of spins or orbitals brings, so the crystal may be unstable against one.", "The crystal's relaxation moved far from the starting structure.", "No lower state came from starting with parallel spins."]}, "run_times": {"relaxation_and_ground_state": ["The learned potential PET-MAD, first guess at the structure, which DFT may not use (29 atoms): 22 s on 4 vCPUs (AMD EPYC).", "r²SCAN single point, 6 runs (29 atoms): from 22 s (4×4×4 k-mesh, light settings) to 65 s (4×4×4 k-mesh, spin-polarised, light settings) on 16 vCPUs (Intel Xeon), summing to 4.0 min.", "r²SCAN relaxation, 4 runs (29 atoms): from 53 s (3×3×3 k-mesh, 10 steps) to 4.0 min (90 k-points, 10 steps) on 16 vCPUs (Intel Xeon), summing to 9.7 min.", "r²SCAN single point with band energies (29 atoms, 96 k-points, bands at 145 k-points): 2.4 min on 16 vCPUs (Intel Xeon).", "Together these used 4.3 vCPU-hours."]}}